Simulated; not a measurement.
{"formula": "K4BaV6O18", "space_group": "R3c", "property": "orbital make-up of the electronic states", "method": {"name": "r²SCAN, with Löwdin's projections of the states", "program": "our DFT code", "known_error": "In our tests on 61 crystals, our DFT code and VASP agreed within 0.05 eV on a centre and 1 point on a share nine times in ten, but another choice of orbitals often changes a share by 10 to 60% of itself, and typically moves a centre by 0.1 eV, or by 0.3 for an early metal's d and 0.7 for a metal's p."}, "notes": ["Our DFT code projects the states on free atoms' orbitals, made orthogonal by Löwdin's method, and our own script averages over energy, so counts and shares are approximate.", "A shell's centre is the mean energy of the middle 80% of its filled states, over all its element's atoms, and its marks are the means around their 10% and 90% points. Its count includes its share of the bonds, so a formally empty shell has one too.", "What a shell has below the lowest energy that is counted, as in the 2s bands of N, O and F, is left out, so its count can be short.", "Energies are from the valence-band top, and states are counted down to −12 eV, or −17 for K 3p and Ba 5p. A shell may have gaps between its marks, so its centre is a mean and needn't be a level. Weight in a distant band can pull a mark far out, and the centre too.", "The shares of the highest filled and the lowest empty state are means over any states that are degenerate with them. Those within 0.3 eV can differ, since a flatter band nearby can outweigh that state.", "The rest of the states lies in shells that aren't named, such as most elements' outer s, or in no orbital, as between the atoms. Most metals' empty p shells aren't projected on, so their neighbours' counts and shares take in part of that weight.", "The empty d shell of Ba is projected on for the shares, and not for the counts.", "The d shell of Ba is wide enough to take in part of the neighbours' states, so its weight in the filled states can be too high.", "These states are calculated without spin–orbit coupling, which would split Ba 5p.", "The remaining notes are on the crystal's structure and ground state.", "In a chromate or an alkali metal's vanadate, the gap in r²SCAN can be too wide, as four were by 15 to 23% in our tests."], "values": {"filled_shells": {"K 3p": {"electrons_per_atom": 6.0, "centre_eV": -10.93, "lower_mark_eV": -11.0, "upper_mark_eV": -10.8}, "Ba 5p": {"electrons_per_atom": 6.0, "centre_eV": -9.6, "lower_mark_eV": -9.6, "upper_mark_eV": -8.9}, "V 3d": {"electrons_per_atom": 3.0, "centre_eV": -2.82, "lower_mark_eV": -4.1, "upper_mark_eV": -1.6}, "O 2p": {"electrons_per_atom": 4.8, "centre_eV": -1.76, "lower_mark_eV": -3.6, "upper_mark_eV": -0.3}}, "shares_within_0.3_eV_of_the_valence_band_top_percent": {"O 2p": 97, "Ba 5d": 1, "V 3d": 1, "the rest": 2}, "shares_within_0.3_eV_of_the_conduction_band_bottom_percent": {"V 3d": 74, "O 2p": 22, "Ba 5d": 1, "the rest": 4}, "shares_of_the_highest_filled_state_percent": {"O 2p": 98, "the rest": 2}, "shares_of_the_lowest_empty_state_percent": {"V 3d": 75, "O 2p": 20, "Ba 5d": 1, "the rest": 4}}, "structure": {"cell": {"a": 13.559, "c": 18.81}, "sites": [["K", "6a", 0, 0, 0], ["K", "18b", -0.0037, 0.4191, 0.0009], ["Ba", "6a", 0, 0, 0.2604], ["V", "18b", 0.0613, 0.2398, 0.1454], ["V", "18b", 0.1389, 0.4109, 0.5196], ["O", "18b", -0.004, 0.343, 0.4881], ["O", "18b", 0.0167, 0.4896, 0.2519], ["O", "18b", 0.0272, 0.1545, 0.8833], ["O", "18b", 0.1061, 0.5494, 0.3869], ["O", "18b", 0.1445, 0.0324, 0.1181], ["O", "18b", 0.1999, 0.4254, 0.9541]], "relaxed_in": "r²SCAN", "starting_structure": "a calculated one from the Materials Project"}, "ground_state": {"method": "r²SCAN", "program": "our DFT code", "energy_above_hull_meV_per_atom": 4, "magnetic_order": "none"}, "notes_on_the_results": {"notes": ["The highest energy at which K 3p holds most of the states is −10.76 eV, and the next band begins 1.10 eV above that. The highest energy at which Ba 5p holds most of the states is −9.56 eV, and the next band begins 5.35 eV above that."]}, "run_times": {"this_property": ["Our DFT code, r²SCAN single point with density of states, 2 runs (58 atoms, 3×3×3 k-mesh, 6×6×6 k-mesh for the density of states): 4.2 to 6.6 min each on 16 vCPUs.", "Of these, the runs added for the analysis of the shells (methods run: r²SCAN) used 1.8 vCPU-hours.", "Of these, the runs added for the analysis of the band edges (methods run: r²SCAN) used 67 vCPU-minutes.", "A calculation may also rest on runs that weren't added for it."]}}